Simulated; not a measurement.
{"formula": "Cs2Ba3Cu2Sb2S10", "space_group": "C2/m", "property": "band gap", "method": {"name": "HSE06, without phonons or spin–orbit coupling, but for the values that name the coupling", "program": "dft", "known_error": "In our tests on 80 compounds of Cu or Ag, HSE06 missed the measured gap by 0.35 eV on average, and was usually too narrow."}, "notes": ["HSE06's band edges were sought on its k-mesh, at points where the ground state's bands lie at or near their edges, and where its own levels pointed to a narrower gap. So a place that symmetry doesn't fix is usually taken from those bands, and is only rough.", "The change that spin–orbit coupling makes to the gap is from HSE06 made self-consistent with it.", "Coordinates of k are in the reciprocal axes of the conventional cell."], "structure": {"cell": {"a": 16.109, "b": 7.41, "c": 9.362, "beta": 116.67}, "sites": [["Cs", "4i", 0.2888, 0, 0.0665], ["Ba", "2a", 0, 0, 0], ["Ba", "4i", 0.1655, 0, 0.5117], ["Cu", "4h", 0, 0.2923, 0.5], ["Sb", "4i", 0.4336, 0, 0.7772], ["S", "4i", 0.3844, 0, 0.4906], ["S", "8j", 0.063, 0.1448, 0.7359], ["S", "8j", 0.1677, 0.2554, 0.2267]], "relaxed_in": "r²SCAN+rVV10", "starting_structure": "a calculated one from the Open Quantum Materials Database"}, "values": {"band_gap_eV": 2.41, "gap_type": "indirect", "valence_top_at": "near k = (1.03, 0.4, −0.47)", "conduction_bottom_at": "near k = (0.5, 0.27, 0.17)", "least_direct_gap_eV": 2.48, "least_direct_gap_at": "near k = (1, 0.33, 0)", "band_gap_with_spin_orbit_eV": 2.4, "least_direct_gap_with_spin_orbit_eV": 2.47}, "ground_state": {"method": "r²SCAN+rVV10", "program": "dft", "energy_above_hull_meV_per_atom": 0, "band_gap_eV": 1.55, "band_gap_with_spin_orbit_eV": 1.54, "magnetic_order": "none"}, "run_times": {"this_property": ["HSE06 single point with band energies, 2 runs (19 atoms): 26 s (12 k-points, bands at 2 k-points) and 56 s (3×3×3 k-mesh, bands at 8 k-points) on 16 vCPUs (AMD EPYC).", "HSE06+SOC single point with band energies (19 atoms, 12 k-points, bands at 2 k-points): 2.2 min on 32 vCPUs (AMD EPYC).", "Together these used 92 vCPU-minutes."]}}